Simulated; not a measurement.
{"series": "Ions by the loss of X from Co(CO)3X, in the gas", "what_changes": "the ligand X", "about": "These values are gathered from the members' own records, and the series may have further members that aren't given here. A pair of members is compared in the methods that have both. The methods disagree on it if two put it in opposite orders, each by more than any stated margin, and it's otherwise too close to tell if one is within that margin. Signs are counted likewise. A percentage is null where the mean size is within the margin. Agreement between methods doesn't show that they're right.", "quantities": [{"quantity": "the threshold at 0 K of dissociative attachment, with the electron on what is lost, in eV", "methods_and_checks": ["A threshold is the least energy that an electron has to bring for the parts at rest, with no barrier or resonance calculated, and a negative one means that the step gives out energy. Single points in PySCF, in a triple-zeta basis with diffuse functions (quadruple zeta for CCSD(T)), on ωB97X-D3(BJ) structures, with a shared spin–orbit shift and, unless the value is vertical, zero-point energy. A member may never have been made. Each ion has the lowest form that any start reached. Other isomers weren't searched for, and may lie lower. Thresholds of attachment aren't checked against measurements."], "members": [{"member": "e⁻ + Co(allyl)(CO)3 → Co(CO)3 + allyl⁻ (X = allyl, allyl)", "note": "The double hybrid lies 1.67 eV outside the other functionals' range for this value. Either side may be wrong, as where one determinant describes a species badly. In the reference determinant of B2GP-PLYP-D3(BJ), Co(CO)3 is a mixture of spins (⟨S²⟩ is 1.42, against 0.75 for a pure doublet), which makes B2GP-PLYP-D3(BJ) less sure.", "ωB97M-V": 1.63, "PBE0-D3(BJ)": 1.66, "r²SCAN-D4": 2.06, "B2GP-PLYP-D3(BJ)": 3.73}, {"member": "e⁻ + CoH(CO)3 → Co(CO)3 + H⁻ (X = H)", "note": "ωB97M-V is 0.49 eV from CCSD(T) for this value, so the main value is unsure. The double hybrid lies 1.27 eV outside the other functionals' range for this value. Either side may be wrong, as where one determinant describes a species badly. Its own record has more doubts.", "ωB97M-V": 1.46, "PBE0-D3(BJ)": 1.57, "r²SCAN-D4": 1.69, "B2GP-PLYP-D3(BJ)": 2.97, "CCSD(T)": 1.94}, {"member": "e⁻ + CoMe(CO)3 → Co(CO)3 + CH3⁻ (X = Me)", "note": "ωB97M-V is 0.54 eV from CCSD(T) for this value, so the main value is unsure. The double hybrid lies 1.13 eV outside the other functionals' range for this value. Either side may be wrong, as where one determinant describes a species badly. Its own record has more doubts.", "ωB97M-V": 1.55, "PBE0-D3(BJ)": 1.63, "r²SCAN-D4": 1.81, "B2GP-PLYP-D3(BJ)": 2.94, "CCSD(T)": 2.09}, {"member": "e⁻ + CoEt(CO)3 → Co(CO)3 + C2H5⁻ (X = Et)", "note": "CoEt(CO)3 has 1 further Co–H contact at a bonding distance (1.76 Å). The double hybrid lies 1.44 eV outside the other functionals' range for this value. Either side may be wrong, as where one determinant describes a species badly. In the reference determinant of B2GP-PLYP-D3(BJ), Co(CO)3 is a mixture of spins (⟨S²⟩ is 1.42, against 0.75 for a pure doublet), which makes B2GP-PLYP-D3(BJ) less sure.", "ωB97M-V": 1.92, "PBE0-D3(BJ)": 2.03, "r²SCAN-D4": 2.39, "B2GP-PLYP-D3(BJ)": 3.83}, {"member": "e⁻ + Co(CF3)(CO)3 → Co(CO)3 + CF3⁻ (X = CF3, trifluoromethyl)", "note": "The double hybrid lies 0.79 eV outside the other functionals' range for this value. Either side may be wrong, as where one determinant describes a species badly. The triplet of Co(CF3)(CO)3 lies too close to its singlet to be sure of its spin. Its own record has more doubts.", "ωB97M-V": 0.24, "PBE0-D3(BJ)": 0.3, "r²SCAN-D4": 0.48, "B2GP-PLYP-D3(BJ)": 1.27}, {"member": "e⁻ + Co(SiH3)(CO)3 → Co(CO)3 + SiH3⁻ (X = SiH3, silyl)", "note": "Co(SiH3)(CO)3 has 1 further Co–H contact at a bonding distance (1.79 Å). ωB97M-V is 0.78 eV from CCSD(T) for this value, so the main value is unsure. CCSD(T) is unsure, since its triples move it by 0.74 eV for this value. Its own record has more doubts.", "ωB97M-V": 0.54, "PBE0-D3(BJ)": 0.64, "r²SCAN-D4": 1.04, "B2GP-PLYP-D3(BJ)": 2.89, "CCSD(T)": 1.32}, {"member": "e⁻ + Co(SiCl3)(CO)3 → Co(CO)3 + SiCl3⁻ (X = SiCl3, trichlorosilyl)", "note": "The double hybrid lies 1.36 eV outside the other functionals' range for this value. Either side may be wrong, as where one determinant describes a species badly. In the reference determinant of B2GP-PLYP-D3(BJ), Co(CO)3 is a mixture of spins (⟨S²⟩ is 1.42, against 0.75 for a pure doublet), which makes B2GP-PLYP-D3(BJ) less sure.", "ωB97M-V": -0.81, "PBE0-D3(BJ)": -0.67, "r²SCAN-D4": -0.27, "B2GP-PLYP-D3(BJ)": 1.09}, {"member": "e⁻ + CoF(CO)3 → Co(CO)3 + F⁻ (X = F)", "note": "The methods disagree on the spin of CoF(CO)3: the singlet is lower in B2GP-PLYP-D3(BJ), by up to 0.28 eV. The relaxed CoF(CO)3 is taken as the triplet in every method. In the reference determinant of B2GP-PLYP-D3(BJ), CoF(CO)3 is a mixture of spins (⟨S²⟩ is 2.27, against 2.00 for a pure triplet), which makes B2GP-PLYP-D3(BJ) less sure. Its own record has more doubts.", "ωB97M-V": 1.01, "PBE0-D3(BJ)": 0.89, "r²SCAN-D4": 0.85, "B2GP-PLYP-D3(BJ)": 0.87, "CCSD(T)": 0.93}, {"member": "e⁻ + CoCl(CO)3 → Co(CO)3 + Cl⁻ (X = Cl)", "note": "The methods disagree on the spin of CoCl(CO)3: the singlet is lower in B2GP-PLYP-D3(BJ), by up to 0.07 eV. The relaxed CoCl(CO)3 is taken as the triplet in every method. In the reference determinant of CCSD(T), Co(CO)3 is a mixture of spins (⟨S²⟩ is 1.08, against 0.75 for a pure doublet), which makes CCSD(T) and B2GP-PLYP-D3(BJ) less sure.", "ωB97M-V": 0.05, "PBE0-D3(BJ)": -0.05, "r²SCAN-D4": -0.2, "B2GP-PLYP-D3(BJ)": 0.23, "CCSD(T)": -0.03}, {"member": "e⁻ + CoBr(CO)3 → Co(CO)3 + Br⁻ (X = Br)", "note": "The methods disagree on the spin of CoBr(CO)3: the singlet is lower in B2GP-PLYP-D3(BJ), by up to 0.13 eV. The relaxed CoBr(CO)3 is taken as the triplet in every method. In the reference determinant of CCSD(T), Co(CO)3 is a mixture of spins (⟨S²⟩ is 1.08, against 0.75 for a pure doublet), which makes CCSD(T) and B2GP-PLYP-D3(BJ) less sure.", "ωB97M-V": -0.19, "PBE0-D3(BJ)": -0.29, "r²SCAN-D4": -0.45, "B2GP-PLYP-D3(BJ)": 0.01, "CCSD(T)": -0.29}, {"member": "e⁻ + CoI(CO)3 → Co(CO)3 + I⁻ (X = I)", "note": "The methods disagree on the spin of CoI(CO)3: the singlet is lower in B2GP-PLYP-D3(BJ), by up to 0.24 eV. The relaxed CoI(CO)3 is taken as the triplet in every method. In the reference determinant of CCSD(T), Co(CO)3 is a mixture of spins (⟨S²⟩ is 1.08, against 0.75 for a pure doublet), which makes CCSD(T) and B2GP-PLYP-D3(BJ) less sure.", "ωB97M-V": -0.47, "PBE0-D3(BJ)": -0.55, "r²SCAN-D4": -0.72, "B2GP-PLYP-D3(BJ)": -0.22, "CCSD(T)": -0.56}], "agreement": {"margin": 0.05, "all methods": {"on_each_member's_sign": {"agree": 8, "disagree": 2, "too_close_to_tell": 1}, "on_each_pair's_order": {"agree": 46, "disagree": 6, "too_close_to_tell": 3}}, "PBE0-D3(BJ) against ωB97M-V": {"on_each_member's_sign": {"agree": 10, "disagree": 0, "too_close_to_tell": 1}, "on_each_pair's_order": {"agree": 54, "disagree": 0, "too_close_to_tell": 1}, "mean_difference": 0.0209, "mean_absolute_difference_as_percent_of_the_mean_size": 10.4, "mean_absolute_difference_in_changes_between_members_as_percent_of_their_mean_size": 10.3}, "r²SCAN-D4 against ωB97M-V": {"on_each_member's_sign": {"agree": 10, "disagree": 0, "too_close_to_tell": 1}, "on_each_pair's_order": {"agree": 52, "disagree": 3}, "mean_difference": 0.159, "mean_absolute_difference_as_percent_of_the_mean_size": 36.4, "mean_absolute_difference_in_changes_between_members_as_percent_of_their_mean_size": 33.6}, "B2GP-PLYP-D3(BJ) against ωB97M-V": {"on_each_member's_sign": {"agree": 8, "disagree": 1, "too_close_to_tell": 2}, "on_each_pair's_order": {"agree": 47, "disagree": 6, "too_close_to_tell": 2}, "mean_difference": 1.15, "mean_absolute_difference_as_percent_of_the_mean_size": 131.3, "mean_absolute_difference_in_changes_between_members_as_percent_of_their_mean_size": 94.1}, "CCSD(T) against ωB97M-V": {"on_each_member's_sign": {"agree": 6, "disagree": 0, "too_close_to_tell": 1}, "on_each_pair's_order": {"agree": 20, "disagree": 1}, "mean_difference": 0.207, "mean_absolute_difference_as_percent_of_the_mean_size": 40.8, "mean_absolute_difference_in_changes_between_members_as_percent_of_their_mean_size": 43.2}}}, {"quantity": "the threshold at 0 K of dissociative ionisation, in eV", "methods_and_checks": ["A threshold is the least energy that an electron has to bring for the parts at rest, with no barrier or resonance calculated, and a negative one means that the step gives out energy. Single points in PySCF, in a triple-zeta basis with diffuse functions (quadruple zeta for CCSD(T)), on ωB97X-D3(BJ) structures, with a shared spin–orbit shift and, unless the value is vertical, zero-point energy. A member may never have been made. Each ion has the lowest form that any start reached. Other isomers weren't searched for, and may lie lower. The check that follows covers only the members that are marked as within it. On 16 measured thresholds of dissociative ionisation (of halomethanes, three hydrides and three carbonyls), ωB97M-V is off by a mean of 0.25 eV (2.1%), which passes the limit of 3% that was set beforehand, as do its trends."], "members": [{"member": "e⁻ + Co(allyl)(CO)3 → Co(CO)3⁺ + allyl + 2 e⁻ (X = allyl, allyl)", "note": "ωB97M-V lies 0.30 eV outside the other functionals' range for this value, so the main value is unsure. In smaller compounds of transition metals where it did so, CCSD(T) usually lay towards the others. The double hybrid lies 0.98 eV outside the other functionals' range for this value. Either side may be wrong, as where one determinant describes a species badly.", "ωB97M-V": 8.97, "PBE0-D3(BJ)": 9.28, "r²SCAN-D4": 10.21, "B2GP-PLYP-D3(BJ)": 11.19}, {"member": "e⁻ + CoH(CO)3 → Co(CO)3⁺ + H + 2 e⁻ (X = H)", "note": "ωB97M-V is 0.89 eV from CCSD(T) for this value, so the main value is unsure. CCSD(T) is unsure, since its triples move it by 1.16 eV for this value.", "ωB97M-V": 9.08, "PBE0-D3(BJ)": 9.36, "r²SCAN-D4": 10.18, "B2GP-PLYP-D3(BJ)": 10.46, "CCSD(T)": 9.97}, {"member": "e⁻ + CoMe(CO)3 → Co(CO)3⁺ + CH3 + 2 e⁻ (X = Me)", "note": "ωB97M-V is 0.98 eV from CCSD(T) for this value, so the main value is unsure. CCSD(T) is unsure, since its triples move it by 1.36 eV for this value. Its own record has more doubts.", "ωB97M-V": 8.46, "PBE0-D3(BJ)": 8.77, "r²SCAN-D4": 9.49, "B2GP-PLYP-D3(BJ)": 9.88, "CCSD(T)": 9.44}, {"member": "e⁻ + CoEt(CO)3 → Co(CO)3⁺ + C2H5 + 2 e⁻ (X = Et)", "note": "CoEt(CO)3 has 1 further Co–H contact at a bonding distance (1.76 Å). ωB97M-V lies 0.32 eV outside the other functionals' range for this value, so the main value is unsure. In smaller compounds of transition metals where it did so, CCSD(T) usually lay towards the others. The double hybrid lies 0.72 eV outside the other functionals' range for this value. Either side may be wrong, as where one determinant describes a species badly.", "ωB97M-V": 8.53, "PBE0-D3(BJ)": 8.86, "r²SCAN-D4": 9.76, "B2GP-PLYP-D3(BJ)": 10.48}, {"member": "e⁻ + Co(CF3)(CO)3 → Co(CO)3⁺ + CF3 + 2 e⁻ (X = CF3, trifluoromethyl)", "note": "The triplet of Co(CF3)(CO)3 lies too close to its singlet to be sure of its spin.", "ωB97M-V": 8.93, "PBE0-D3(BJ)": 9.01, "r²SCAN-D4": 9.8, "B2GP-PLYP-D3(BJ)": 9.92}, {"member": "e⁻ + Co(SiH3)(CO)3 → Co(CO)3⁺ + SiH3 + 2 e⁻ (X = SiH3, silyl)", "note": "Co(SiH3)(CO)3 has 1 further Co–H contact at a bonding distance (1.79 Å). ωB97M-V is 1.15 eV from CCSD(T) for this value, so the main value is unsure. CCSD(T) is unsure, since its triples move it by 1.56 eV for this value. Its own record has more doubts.", "ωB97M-V": 8.85, "PBE0-D3(BJ)": 9.17, "r²SCAN-D4": 10.12, "B2GP-PLYP-D3(BJ)": 11.13, "CCSD(T)": 10.0}, {"member": "e⁻ + Co(SiCl3)(CO)3 → Co(CO)3⁺ + SiCl3 + 2 e⁻ (X = SiCl3, trichlorosilyl)", "note": "The double hybrid lies 0.70 eV outside the other functionals' range for this value. Either side may be wrong, as where one determinant describes a species badly.", "ωB97M-V": 9.08, "PBE0-D3(BJ)": 9.34, "r²SCAN-D4": 10.23, "B2GP-PLYP-D3(BJ)": 10.93}, {"member": "e⁻ + CoF(CO)3 → Co(CO)3⁺ + F + 2 e⁻ (X = F)", "note": "The methods disagree on the spin of CoF(CO)3: the singlet is lower in B2GP-PLYP-D3(BJ), by up to 0.28 eV. The relaxed CoF(CO)3 is taken as the triplet in every method. ωB97M-V is 0.37 eV from CCSD(T) for this value, so the main value is unsure. Its own record has more doubts.", "ωB97M-V": 11.2, "PBE0-D3(BJ)": 11.33, "r²SCAN-D4": 11.94, "B2GP-PLYP-D3(BJ)": 11.21, "CCSD(T)": 11.58}, {"member": "e⁻ + CoCl(CO)3 → Co(CO)3⁺ + Cl + 2 e⁻ (X = Cl)", "note": "The methods disagree on the spin of CoCl(CO)3: the singlet is lower in B2GP-PLYP-D3(BJ), by up to 0.07 eV. The relaxed CoCl(CO)3 is taken as the triplet in every method.", "ωB97M-V": 10.49, "PBE0-D3(BJ)": 10.68, "r²SCAN-D4": 11.18, "B2GP-PLYP-D3(BJ)": 10.73, "CCSD(T)": 10.79}, {"member": "e⁻ + CoBr(CO)3 → Co(CO)3⁺ + Br + 2 e⁻ (X = Br)", "note": "The methods disagree on the spin of CoBr(CO)3: the singlet is lower in B2GP-PLYP-D3(BJ), by up to 0.13 eV. The relaxed CoBr(CO)3 is taken as the triplet in every method. ωB97M-V is 0.37 eV from CCSD(T) for this value, so the main value is unsure.", "ωB97M-V": 9.9, "PBE0-D3(BJ)": 10.18, "r²SCAN-D4": 10.69, "B2GP-PLYP-D3(BJ)": 10.23, "CCSD(T)": 10.27}, {"member": "e⁻ + CoI(CO)3 → Co(CO)3⁺ + I + 2 e⁻ (X = I)", "note": "The methods disagree on the spin of CoI(CO)3: the singlet is lower in B2GP-PLYP-D3(BJ), by up to 0.24 eV. The relaxed CoI(CO)3 is taken as the triplet in every method. ωB97M-V is 0.36 eV from CCSD(T) for this value, so the main value is unsure.", "ωB97M-V": 9.31, "PBE0-D3(BJ)": 9.64, "r²SCAN-D4": 10.1, "B2GP-PLYP-D3(BJ)": 9.68, "CCSD(T)": 9.68}], "agreement": {"margin": 0.05, "all methods": {"on_each_member's_sign": {"agree": 11, "disagree": 0}, "on_each_pair's_order": {"agree": 29, "disagree": 21, "too_close_to_tell": 5}}, "PBE0-D3(BJ) against ωB97M-V": {"on_each_member's_sign": {"agree": 11, "disagree": 0}, "on_each_pair's_order": {"agree": 52, "disagree": 1, "too_close_to_tell": 2}, "mean_difference": 0.256, "mean_absolute_difference_as_percent_of_the_mean_size": 2.7, "mean_absolute_difference_in_changes_between_members_as_percent_of_their_mean_size": 10.1}, "r²SCAN-D4 against ωB97M-V": {"on_each_member's_sign": {"agree": 11, "disagree": 0}, "on_each_pair's_order": {"agree": 45, "disagree": 4, "too_close_to_tell": 6}, "mean_difference": 0.991, "mean_absolute_difference_as_percent_of_the_mean_size": 10.6, "mean_absolute_difference_in_changes_between_members_as_percent_of_their_mean_size": 28.1}, "B2GP-PLYP-D3(BJ) against ωB97M-V": {"on_each_member's_sign": {"agree": 11, "disagree": 0}, "on_each_pair's_order": {"agree": 29, "disagree": 21, "too_close_to_tell": 5}, "mean_difference": 1.19, "mean_absolute_difference_as_percent_of_the_mean_size": 12.7, "mean_absolute_difference_in_changes_between_members_as_percent_of_their_mean_size": 107.7}, "CCSD(T) against ωB97M-V": {"on_each_member's_sign": {"agree": 7, "disagree": 0}, "on_each_pair's_order": {"agree": 18, "disagree": 2, "too_close_to_tell": 1}, "mean_difference": 0.634, "mean_absolute_difference_as_percent_of_the_mean_size": 6.6, "mean_absolute_difference_in_changes_between_members_as_percent_of_their_mean_size": 34.8}}}, {"quantity": "the threshold at 0 K of dissociative attachment, with the electron on what remains, in eV", "methods_and_checks": ["A threshold is the least energy that an electron has to bring for the parts at rest, with no barrier or resonance calculated, and a negative one means that the step gives out energy. Single points in PySCF, in a triple-zeta basis with diffuse functions (quadruple zeta for CCSD(T)), on ωB97X-D3(BJ) structures, with a shared spin–orbit shift and, unless the value is vertical, zero-point energy. A member may never have been made. Each ion has the lowest form that any start reached. Other isomers weren't searched for, and may lie lower. Thresholds of attachment aren't checked against measurements."], "members": [{"member": "e⁻ + Co(allyl)(CO)3 → Co(CO)3⁻ + allyl (X = allyl, allyl)", "note": "ωB97M-V lies 0.31 eV outside the other functionals' range for this value, so the main value is unsure. In smaller compounds of transition metals where it did so, CCSD(T) usually lay towards the others. The double hybrid lies 1.06 eV outside the other functionals' range for this value. Either side may be wrong, as where one determinant describes a species badly.", "ωB97M-V": 0.84, "PBE0-D3(BJ)": 0.53, "r²SCAN-D4": 0.28, "B2GP-PLYP-D3(BJ)": -0.78}, {"member": "e⁻ + CoH(CO)3 → Co(CO)3⁻ + H (X = H)", "note": "ωB97M-V is 0.50 eV from CCSD(T) for this value, so the main value is unsure. CCSD(T) is unsure, since its triples move it by 0.70 eV for this value. Its own record has more doubts.", "ωB97M-V": 0.95, "PBE0-D3(BJ)": 0.62, "r²SCAN-D4": 0.26, "B2GP-PLYP-D3(BJ)": -1.5, "CCSD(T)": 0.44}, {"member": "e⁻ + CoMe(CO)3 → Co(CO)3⁻ + CH3 (X = Me)", "note": "ωB97M-V is 0.41 eV from CCSD(T) for this value, so the main value is unsure. The double hybrid lies 1.65 eV outside the other functionals' range for this value. Either side may be wrong, as where one determinant describes a species badly. Its own record has more doubts.", "ωB97M-V": 0.33, "PBE0-D3(BJ)": 0.03, "r²SCAN-D4": -0.43, "B2GP-PLYP-D3(BJ)": -2.09, "CCSD(T)": -0.08}, {"member": "e⁻ + CoEt(CO)3 → Co(CO)3⁻ + C2H5 (X = Et)", "note": "CoEt(CO)3 has 1 further Co–H contact at a bonding distance (1.76 Å). The double hybrid lies 1.32 eV outside the other functionals' range for this value. Either side may be wrong, as where one determinant describes a species badly.", "ωB97M-V": 0.4, "PBE0-D3(BJ)": 0.12, "r²SCAN-D4": -0.16, "B2GP-PLYP-D3(BJ)": -1.48}, {"member": "e⁻ + Co(CF3)(CO)3 → Co(CO)3⁻ + CF3 (X = CF3, trifluoromethyl)", "note": "ωB97M-V lies 0.53 eV outside the other functionals' range for this value, so the main value is unsure. In smaller compounds of transition metals where it did so, CCSD(T) usually lay towards the others. The double hybrid lies 1.92 eV outside the other functionals' range for this value. Either side may be wrong, as where one determinant describes a species badly. Its own record has more doubts.", "ωB97M-V": 0.8, "PBE0-D3(BJ)": 0.27, "r²SCAN-D4": -0.13, "B2GP-PLYP-D3(BJ)": -2.05}, {"member": "e⁻ + Co(SiH3)(CO)3 → Co(CO)3⁻ + SiH3 (X = SiH3, silyl)", "note": "Co(SiH3)(CO)3 has 1 further Co–H contact at a bonding distance (1.79 Å). The double hybrid lies 1.04 eV outside the other functionals' range for this value. Either side may be wrong, as where one determinant describes a species badly.", "ωB97M-V": 0.71, "PBE0-D3(BJ)": 0.43, "r²SCAN-D4": 0.2, "B2GP-PLYP-D3(BJ)": -0.84, "CCSD(T)": 0.48}, {"member": "e⁻ + Co(SiCl3)(CO)3 → Co(CO)3⁻ + SiCl3 (X = SiCl3, trichlorosilyl)", "note": "ωB97M-V lies 0.35 eV outside the other functionals' range for this value, so the main value is unsure. In smaller compounds of transition metals where it did so, CCSD(T) usually lay towards the others. The double hybrid lies 1.34 eV outside the other functionals' range for this value. Either side may be wrong, as where one determinant describes a species badly.", "ωB97M-V": 0.95, "PBE0-D3(BJ)": 0.6, "r²SCAN-D4": 0.3, "B2GP-PLYP-D3(BJ)": -1.04}, {"member": "e⁻ + CoF(CO)3 → Co(CO)3⁻ + F (X = F)", "note": "The methods disagree on the spin of CoF(CO)3: the singlet is lower in B2GP-PLYP-D3(BJ), by up to 0.28 eV. The relaxed CoF(CO)3 is taken as the triplet in every method. ωB97M-V is 1.02 eV from CCSD(T) for this value, so the main value is unsure. Its own record has more doubts.", "ωB97M-V": 3.07, "PBE0-D3(BJ)": 2.58, "r²SCAN-D4": 2.02, "B2GP-PLYP-D3(BJ)": -0.75, "CCSD(T)": 2.06}, {"member": "e⁻ + CoCl(CO)3 → Co(CO)3⁻ + Cl (X = Cl)", "note": "The methods disagree on the spin of CoCl(CO)3: the singlet is lower in B2GP-PLYP-D3(BJ), by up to 0.07 eV. The relaxed CoCl(CO)3 is taken as the triplet in every method. ωB97M-V is 1.09 eV from CCSD(T) for this value, so the main value is unsure. Its own record has more doubts.", "ωB97M-V": 2.36, "PBE0-D3(BJ)": 1.94, "r²SCAN-D4": 1.26, "B2GP-PLYP-D3(BJ)": -1.24, "CCSD(T)": 1.27}, {"member": "e⁻ + CoBr(CO)3 → Co(CO)3⁻ + Br (X = Br)", "note": "The methods disagree on the spin of CoBr(CO)3: the singlet is lower in B2GP-PLYP-D3(BJ), by up to 0.13 eV. The relaxed CoBr(CO)3 is taken as the triplet in every method. ωB97M-V is 1.02 eV from CCSD(T) for this value, so the main value is unsure. Its own record has more doubts.", "ωB97M-V": 1.77, "PBE0-D3(BJ)": 1.44, "r²SCAN-D4": 0.76, "B2GP-PLYP-D3(BJ)": -1.73, "CCSD(T)": 0.75}, {"member": "e⁻ + CoI(CO)3 → Co(CO)3⁻ + I (X = I)", "note": "The methods disagree on the spin of CoI(CO)3: the singlet is lower in B2GP-PLYP-D3(BJ), by up to 0.24 eV. The relaxed CoI(CO)3 is taken as the triplet in every method. ωB97M-V is 1.03 eV from CCSD(T) for this value, so the main value is unsure. Its own record has more doubts.", "ωB97M-V": 1.18, "PBE0-D3(BJ)": 0.9, "r²SCAN-D4": 0.17, "B2GP-PLYP-D3(BJ)": -2.29, "CCSD(T)": 0.15}], "agreement": {"margin": 0.05, "all methods": {"on_each_member's_sign": {"agree": 0, "disagree": 11}, "on_each_pair's_order": {"agree": 29, "disagree": 21, "too_close_to_tell": 5}}, "PBE0-D3(BJ) against ωB97M-V": {"on_each_member's_sign": {"agree": 10, "disagree": 0, "too_close_to_tell": 1}, "on_each_pair's_order": {"agree": 52, "disagree": 1, "too_close_to_tell": 2}, "mean_difference": -0.355, "mean_absolute_difference_as_percent_of_the_mean_size": 29.2, "mean_absolute_difference_in_changes_between_members_as_percent_of_their_mean_size": 10.3}, "r²SCAN-D4 against ωB97M-V": {"on_each_member's_sign": {"agree": 8, "disagree": 3}, "on_each_pair's_order": {"agree": 45, "disagree": 4, "too_close_to_tell": 6}, "mean_difference": -0.803, "mean_absolute_difference_as_percent_of_the_mean_size": 66.1, "mean_absolute_difference_in_changes_between_members_as_percent_of_their_mean_size": 28.2}, "B2GP-PLYP-D3(BJ) against ωB97M-V": {"on_each_member's_sign": {"agree": 0, "disagree": 11}, "on_each_pair's_order": {"agree": 29, "disagree": 21, "too_close_to_tell": 5}, "mean_difference": -2.65, "mean_absolute_difference_as_percent_of_the_mean_size": 218.2, "mean_absolute_difference_in_changes_between_members_as_percent_of_their_mean_size": 107.5}, "CCSD(T) against ωB97M-V": {"on_each_member's_sign": {"agree": 6, "disagree": 1}, "on_each_pair's_order": {"agree": 18, "disagree": 2, "too_close_to_tell": 1}, "mean_difference": -0.757, "mean_absolute_difference_as_percent_of_the_mean_size": 51.1, "mean_absolute_difference_in_changes_between_members_as_percent_of_their_mean_size": 35.1}}}]}